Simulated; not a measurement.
{"material": "amorphous Ga₆₆Mg₁₉Zn₁₀In₅ oxide", "family": "amorphous oxide semiconductors", "design": {"base": "Ga", "second": "In", "second_percent": 5, "third": "Zn", "third_percent": 10, "fourth": "Mg", "fourth_percent": 19}, "nominal_atomic_percent": {"Ga": 28.03, "In": 2.12, "Mg": 8.07, "O": 57.54, "Zn": 4.25}, "method": "One cell of this glass, which learned potentials quenched from the melt and DFT then relaxed. One cell's values scatter about the glass's. Springs kept the hot anions from pairing. So fast a quench leaves more disorder than a real glass has, and the composition may really crystallise or unmix. VASP then calculated the cells in r²SCAN+rVV10 at one k-point, without spin. A cell counts as relaxed if no force is over 0.15 eV/Å. A learned potential proposes how the ions follow a strain or a field, and directions in which it slides are pinned. That can leave one cell's modulus a fifth too high. The moduli are Voigt's averages, an upper bound. Neighbours are counted within 1.32 times the cation's usual distance to its three nearest anions, and their means are over the cations. The mean bond length averages each kind of bond's median. The formation energy is from the elements' crystals and molecules, whose runs had their own cutoff and k-meshes, with no correction. The electrons' responses are plain r²SCAN's. The spectrum is of independent electrons on a finer mesh, with the empty bands raised by HSE06's shift. Tauc's line is fitted where α is 30,000 to 200,000 per cm, and no gap is given where it ends well below the cells' lowest transitions. The index is at 633 nm, from ε∞ in a finite field, with that spectrum's dispersion.", "check_against_measurements": {"summary": "Against measurements on dense films and bulk glasses of oxides and oxynitrides, this method's mean error, and its root-mean-square error in a change, were: density 1% low and 5% (45 cases); Young's modulus 18% low and 21% (29 cases); index 1% high and 3% (34 cases); dielectric constant κ 3% low and 37% (76 cases); Tauc gap 13% low and 23% (31 cases, and 1 with no value). Over amorphous materials of all sorts, they were 1% high and 2% for 50 bond lengths, and 1% high and 13% for 53 coordination numbers. No formation energy or thermal conductivity was compared.", "properties": {"density": {"bar": "met", "least_change_taken_as_resolved": "12%"}, "Young's modulus": {"bar": "missed, with an error in a change of 21% (23% among films), against a bar of 11% and 64% for predicting no change", "least_change_taken_as_resolved": "26%"}, "refractive index": {"bar": "missed, with an error in a change of 4.1% among films, against a bar of 3.5% and 19% for predicting no change", "least_change_taken_as_resolved": "7%"}, "dielectric constant κ": {"bar": "missed, with an error in a change of 37% (45% among films), against a bar of 15% and 90% for predicting no change", "least_change_taken_as_resolved": "57%"}, "mean bond length": {"bar": "missed, with an error in a change of 2.7% among films, against a bar of 2% and 22% for predicting no change", "least_change_taken_as_resolved": "4%"}, "mean coordination number": {"bar": "missed, with an error in a change of 13% (15% among films), against a bar of 10% and 69% for predicting no change", "least_change_taken_as_resolved": "17%"}}}, "atoms_in_the_cell": {"Ga": 28, "In": 2, "Mg": 8, "O": 58, "Zn": 5}, "density_g_per_cm3": 5.003, "youngs_modulus_gpa": 107.802, "mean_coordination": 4.581, "mean_bond_length_angstrom": 1.939, "formation_energy_ev_per_atom": -2.09, "static_dielectric_constant": 10.882, "refractive_index": 1.879, "bulk_modulus_gpa": 89.576, "shear_modulus_gpa": 41.481, "electronic_dielectric_constant": 3.422, "hse06_gap_between_levels_at_gamma_ev": 3.464, "failures": [], "structure_from_the_learned_potential": {"cubic_cell_side_angstrom": 10.684, "positions_angstrom": {"Ga": [[4.836, 6.182, 6.195], [4.98, 1.71, 7.216], [3.442, 0.303, 1.5], [7.709, 5.17, 7.279], [3.117, 3.68, 5.498], [7.106, 7.702, 5.261], [2.901, 8.222, 9.69], [7.208, 0.493, 8.641], [7.828, 3.487, 4.32], [1.363, 9.975, 6.667], [5.997, 9.487, 2.509], [0.523, 1.537, 1.452], [1.863, 2.075, 8.143], [5.821, 4.116, 1.859], [1.071, 9.416, 1.038], [4.56, 9.367, 6.976], [9.811, 7.456, 2.868], [8.379, 0.535, 3.171], [7.698, 3.09, 9.979], [10.364, 4.519, 5.721], [8.831, 2.499, 7.115], [2.767, 3.387, 2.439], [4.232, 7.181, 1.538], [7.125, 6.572, 2.692], [10.545, 3.893, 10.247], [4.585, 2.415, 9.95], [9.252, 9.935, 6.184], [0.26, 7.478, 8.945]], "In": [[1.956, 6.265, 3.78], [2.526, 5.185, 8.518]], "Mg": [[0.315, 2.011, 4.601], [0.099, 9.903, 3.664], [8.515, 9.087, 0.586], [9.597, 4.44, 2.226], [10.218, 0.8, 9.232], [5.162, 5.454, 9.679], [8.385, 6.192, 10.365], [5.226, 1.675, 3.914]], "O": [[7.496, 10.306, 1.861], [8.749, 0.644, 7.441], [8.478, 3.771, 8.418], [3.238, 7.705, 2.982], [10.151, 1.153, 2.969], [0.701, 5.438, 9.689], [8.382, 1.397, 9.919], [7.164, 9.573, 9.56], [3.74, 5.336, 4.979], [10.097, 9.019, 1.923], [3.661, 4.0, 9.947], [7.988, 8.574, 6.618], [6.164, 2.14, 8.642], [2.39, 1.852, 1.473], [0.108, 6.013, 2.28], [4.595, 10.628, 3.095], [4.83, 0.921, 0.336], [7.556, 3.44, 6.118], [1.137, 7.884, 10.623], [0.298, 0.137, 5.416], [1.155, 0.379, 8.092], [2.659, 5.165, 2.063], [3.622, 1.599, 8.466], [6.673, 5.922, 5.891], [2.237, 3.593, 7.131], [0.267, 3.339, 1.3], [9.265, 7.764, 9.536], [7.2, 1.837, 3.756], [7.044, 6.116, 8.87], [7.395, 4.537, 2.836], [1.068, 5.645, 5.527], [8.845, 4.363, 0.242], [5.603, 5.942, 1.71], [2.018, 3.017, 4.142], [8.732, 9.917, 4.416], [9.416, 5.753, 6.751], [4.257, 9.037, 8.738], [0.463, 7.979, 4.215], [4.526, 2.415, 5.616], [5.225, 7.988, 6.02], [6.119, 3.676, 0.08], [6.255, 8.015, 3.593], [10.641, 8.77, 7.119], [3.028, 9.735, 5.913], [4.436, 5.583, 7.843], [8.487, 6.854, 4.053], [2.833, 9.658, 0.322], [5.825, 0.068, 7.086], [0.165, 0.193, 0.27], [10.458, 2.786, 6.368], [4.618, 3.081, 2.697], [0.438, 2.555, 9.218], [5.308, 8.637, 1.059], [9.665, 3.778, 4.109], [3.668, 6.718, 10.508], [1.958, 7.31, 8.227], [8.218, 7.181, 1.351], [1.84, 10.221, 2.658]], "Zn": [[7.602, 8.017, 8.41], [1.451, 6.045, 0.789], [10.486, 7.222, 5.889], [3.108, 9.382, 3.954], [5.262, 9.843, 10.208]]}}, "structure_relaxed_by_dft": {"cubic_cell_side_angstrom": 10.642, "positions_angstrom": {"Ga": [[4.828, 6.149, 6.161], [4.985, 1.739, 7.183], [3.435, 0.305, 1.498], [7.681, 5.143, 7.276], [3.096, 3.677, 5.454], [7.095, 7.67, 5.24], [2.883, 8.201, 9.629], [7.179, 0.487, 8.612], [7.788, 3.483, 4.346], [1.364, 9.916, 6.643], [5.973, 9.436, 2.49], [0.519, 1.54, 1.424], [1.854, 2.059, 8.114], [5.79, 4.092, 1.864], [1.067, 9.382, 1.028], [4.567, 9.349, 6.937], [9.768, 7.431, 2.847], [8.336, 0.537, 3.144], [7.652, 3.07, 9.957], [10.355, 4.499, 5.726], [8.833, 2.487, 7.133], [2.735, 3.389, 2.388], [4.194, 7.129, 1.523], [7.099, 6.528, 2.69], [10.466, 3.886, 10.183], [4.555, 2.409, 9.927], [9.219, 9.896, 6.165], [0.238, 7.446, 8.884]], "In": [[1.94, 6.251, 3.759], [2.51, 5.178, 8.473]], "Mg": [[0.304, 2.01, 4.576], [0.098, 9.874, 3.643], [8.49, 9.055, 0.567], [9.569, 4.416, 2.236], [10.174, 0.77, 9.182], [5.13, 5.425, 9.656], [8.341, 6.168, 10.344], [5.203, 1.663, 3.896]], "O": [[7.466, 10.26, 1.832], [8.742, 0.63, 7.44], [8.502, 3.772, 8.433], [3.199, 7.694, 2.953], [10.105, 1.162, 2.95], [0.661, 5.435, 9.618], [8.355, 1.38, 9.903], [7.129, 9.529, 9.537], [3.733, 5.329, 4.92], [10.055, 9.002, 1.921], [3.604, 3.985, 9.919], [7.958, 8.538, 6.61], [6.16, 2.159, 8.617], [2.387, 1.852, 1.418], [0.125, 5.986, 2.28], [4.582, 10.583, 3.093], [4.842, 0.92, 0.353], [7.518, 3.397, 6.15], [1.121, 7.857, 10.565], [0.288, 0.133, 5.398], [1.167, 0.347, 8.082], [2.677, 5.181, 2.036], [3.622, 1.584, 8.43], [6.665, 5.872, 5.855], [2.23, 3.581, 7.098], [0.293, 3.357, 1.287], [9.206, 7.743, 9.514], [7.161, 1.841, 3.742], [7.004, 6.08, 8.856], [7.36, 4.522, 2.848], [1.092, 5.636, 5.525], [8.783, 4.345, 0.289], [5.59, 5.913, 1.665], [1.983, 3.02, 4.099], [8.676, 9.871, 4.396], [9.396, 5.733, 6.759], [4.255, 9.004, 8.689], [0.472, 7.968, 4.206], [4.504, 2.414, 5.576], [5.224, 7.957, 5.994], [6.066, 3.66, 0.079], [6.227, 7.968, 3.579], [10.591, 8.722, 7.116], [3.031, 9.708, 5.883], [4.435, 5.517, 7.803], [8.474, 6.821, 4.064], [2.827, 9.636, 0.297], [5.838, 0.089, 7.046], [0.147, 0.185, 0.256], [10.451, 2.756, 6.358], [4.578, 3.059, 2.693], [0.416, 2.531, 9.177], [5.282, 8.582, 1.042], [9.628, 3.762, 4.118], [3.63, 6.681, 10.439], [1.956, 7.288, 8.161], [8.207, 7.156, 1.365], [1.834, 10.207, 2.645]], "Zn": [[7.549, 7.976, 8.389], [1.447, 6.021, 0.761], [10.426, 7.192, 5.855], [3.102, 9.354, 3.942], [5.235, 9.806, 10.171]]}}, "run_times": ["melt and quench on the learned potential PET-MAD-S 1.6 (with VASP's single points, to correct its pressure), 6 runs (99 to 101 atoms): 1,807 to 3,764 s each on 16 vCPUs (AMD EPYC, Intel Xeon).", "r²SCAN+rVV10 relaxation in VASP, 6 runs (99 to 101 atoms): 641 to 3,302 s each on 16 vCPUs (AMD EPYC, Intel Xeon).", "r²SCAN response to a field in VASP, 4 runs (99 to 101 atoms): 2,350 to 2,851 s each on 16 vCPUs (AMD EPYC).", "r²SCAN+rVV10 force constants in VASP, 4 runs (99 to 101 atoms): 1,306 to 1,602 s each on 16 vCPUs (AMD EPYC).", "r²SCAN+rVV10 elastic constants in VASP, 6 runs (99 to 101 atoms): 1,665 to 3,200 s each on 16 vCPUs (AMD EPYC, Intel Xeon).", "HSE06 levels in VASP, 4 runs (99 to 101 atoms): 309 to 505 s each on 16 vCPUs (AMD EPYC).", "r²SCAN optical spectrum in VASP, 4 runs (99 to 101 atoms): 1,723 to 2,772 s each on 16 vCPUs (AMD EPYC, Intel Xeon)."]}